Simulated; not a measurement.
{"formula": "C2H3Cl3GaN", "space_group": "Pnma", "property": "refractive index and optical absorption", "method": {"name": "r²SCAN+rVV10 by independent particles, moved to HSE06's gap, without excitons, local fields, phonons or spin–orbit coupling", "program": "dft", "known_error": "In our tests on three crystals of molecules or rare-gas atoms the refractive index was 6 to 9% too high, partly because their relaxed cells are denser than the measured ones."}, "notes": ["The onsets rest on HSE06's gap, which is too narrow in such crystals, and leave out excitons, which lower a real edge and so take back much of that error, or reverse it. In our two tests, that gap lay 0.3 and 0.4 eV above the measured edge of absorption.", "The remaining notes are on the crystal's structure and ground state.", "In a crystal of molecules, the gap in r²SCAN+rVV10 was typically 35 to 45% narrower than by G₀W₀ in our tests."], "structure": {"cell": {"a": 9.061, "b": 7.246, "c": 10.917}, "sites": [["Ga", "4c", 0.0881, 0.25, 0.1454], ["C", "4c", 0.149, 0.25, 0.5512], ["C", "4c", 0.287, 0.25, 0.4884], ["N", "4c", 0.3983, 0.25, 0.4382], ["H", "4c", 0.0595, 0.25, 0.4842], ["H", "8d", 0.1419, 0.127, 0.6087], ["Cl", "4c", 0.2501, 0.25, 1.001], ["Cl", "8d", 0.0923, 0.0016, 0.2534]], "relaxed_in": "r²SCAN+rVV10", "starting_structure": "a measured one from the Crystallography Open Database"}, "values": {"refractive_index_at_long_wavelengths": 1.62, "electronic_permittivity": 2.63, "refractive_index_at_589_nm": 1.64, "refractive_index_at_589_nm_by_polarisation": {"along a": 1.67, "along b": 1.62, "along c": 1.64}, "birefringence_at_long_wavelengths": 0.054, "birefringence_at_589_nm": 0.057, "abbe_number": 46, "onset_of_direct_absorption_at_1_per_μm_eV": 6.73, "onset_above_band_gap_eV": 0.21, "onset_of_direct_absorption_at_10_per_μm_eV": 6.86, "direct_absorption_at_589_nm_per_μm": 0, "efficiency_of_an_ideal_solar_cell_0.5_μm_thick_by_direct_absorption_percent": 0.0}, "ground_state": {"method": "r²SCAN+rVV10", "program": "dft", "energy_above_hull_meV_per_atom": 200, "magnetic_order": "none"}, "notes_on_the_results": {"notes": ["Every transition is moved up by 0.97 eV, which makes the least direct gap 6.52 eV, as in HSE06. That is also its band gap.", "The transition across r²SCAN+rVV10's least direct gap, at Γ, is forbidden or nearly so: its Kane energy 2|p|²/m is under 0.01 eV. The first transition at that point whose mean Kane energy is 1 eV or more lies 0.27 eV higher.", "Some polarisation reaches 1 per μm at 6.67 eV, and at 6.80 eV all of them do, a spread of 0.13 eV. By axis, it is first reached at 6.80 eV along a, 6.67 eV along b and 6.76 eV along c.", "Up to 14 eV, the mean ε₂, smoothed by 0.1 eV, has 5 peaks, of which the lowest in energy and the most prominent are 2.4 at 7.1 eV, 3.3 at 8.6 eV, 4.7 at 9.4 eV and 3.3 at 12.7 eV."]}, "run_times": {"this_property": ["HSE06 single point with band energies (40 atoms, 8 k-points, bands at 5 k-points): 23 s on 32 vCPUs (Intel Xeon).", "r²SCAN+rVV10 single point with independent-particle optics (40 atoms, 24 k-points, 12-point k-mesh for the optics, 252 bands, k·p interpolation between the k-points): 33 s on 16 vCPUs (AMD EPYC).", "r²SCAN+rVV10 single point with independent-particle optics (40 atoms, 24 k-points, 1 k-point for the optics, 94 empty bands): 27 s on 16 vCPUs (Intel Xeon).", "Together these used 28 vCPU-minutes."]}}